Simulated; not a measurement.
{"property": "capture of carriers at a defect's level", "host": "wurtzite GaN", "formula": "GaN", "space_group": "P6_3mc", "defect": "Fe on a site of Ga next to a vacancy of N", "symbol": "Fe_Ga–v_N", "level": "(+2/+1)", "series": ["Capture at the levels of Fe_Ga–v_N in wurtzite GaN", "Capture at the (+2/+1) level of Fe_Ga in wurtzite GaN, alone and with a neighbouring defect", "Capture at the (+2/+1) level of v_N in wurtzite GaN, alone and with a neighbouring defect"], "method": "Every value is calculated by DFT, and not measured, in our plane-wave PAW DFT code. Each is under its method's name: the screened hybrid HSE06; DD-r²SCAN, which is r²SCAN with a share of 1/ε∞ = 0.184 of unscreened exact exchange; the middle-range hybrid HISS; or plain r²SCAN, whose gap is too narrow. The cell has 156 sites, on r²SCAN's lattice, with one mean-value k-point and smooth cutoffs centred on 480 eV (HSE06 and HISS) and 510 eV (DD-r²SCAN and r²SCAN). Each charge's start came from a search of many sites, shapes and spins in r²SCAN and HSE06, on an earlier build. HSE06 relaxed those starts. To find two states that a downhill path joins, one charge's structure is then given the other charge and relaxed. Each method relaxed both states at those spins, and followed each along the line through the minima, with closed shells kept unpolarised. Lower electronic states were searched for at both minima's structures, and not at the other points. The points take a looser SCF tolerance than the default, which moved a test's energy by under 0.2 meV. Where the carrier leaves its orbital on the defect, the difference of the two curves is extended as a straight line. Levels have Kumagai and Oba's correction (Phys. Rev. B 89, 195205), and count from that method's own band edges. The ions beyond the cell are added, as a second vibration that a point charge displaces, to the relaxation energies, Huang–Rhys factors, light, barriers and cross-sections. Cross-sections follow Alkauskas, Yan and Van de Walle (Phys. Rev. B 90, 075202), on each method's anharmonic curves. All take HSE06's electron–phonon coupling with the bands within 26 meV of the edge, uncorrected for the cell's charge, and a point charge's Sommerfeld factor at HSE06's harmonic mean mass. That analysis is by our own code. There is no spin–orbit coupling, dispersion term, vibrational entropy or narrowing of the gap by vibrations.", "lab_check": {"result": "This kind missed most of the marks that were set before it was compared with measurements. Only its levels passed. The figures are HSE06's, mostly for Si, Ge and GaN, and no gate oxide or silicon nitride was checked.", "levels": "Passed in HSE06 and DD-r²SCAN, and missed in the other two. 55 of 57 were found, and missed by 0.13 eV on average (10% of the gap), and by up to 0.67. DD-r²SCAN's missed by 0.13, HISS's by 0.18 and r²SCAN's by 0.28. Differences within a host missed by 0.14 eV, which is 90% of their mean size, though those over 0.2 eV had the right sign in 93% of pairs. The only three in oxides (Ga₂O₃ and ZnO) were all about 0.4 eV too shallow (34 to 71% of their depth). HSE06's gaps of GaN and AlN are 8% too narrow, and the other hybrids' 5 to 16% too wide. Oxides' gaps may be further off.", "relaxation_energies": "Missed. 20 were too large by 0.17 eV on average (53% of the measured mean), as an offset and not a factor, and the other hybrids' were larger still. In GaN about 0.07 eV of that comes from how the measured ones are defined. Changes within a host were good to 28%, and those over 0.1 eV had the right sign in 96% of pairs. Ten phonon energies were 37% too low, largely as they leave out the ions beyond the cell.", "light": "Missed. All 16 energies were too low, by 0.45 eV on average (17%; DD-r²SCAN's missed by 12% and HISS's by 11%) and by up to 1.3 in ZnO, though changes over 0.2 eV within a host all had the right sign. Ten widths in GaN were within 11% on average, but their order was unreliable.", "cross_sections": "Missed badly. 30 of 44 got a value. The 16 that release under three times their relaxation energy were off by a median factor of 10, and by up to 10⁵. The other 14 were off by a median factor of about 6,000, and by up to 10¹⁰ or more, nearly all too low, as were all 7 at attractive centres.", "barriers": "Missed. The cross-sections' own had a value for only 11, which missed by 0.02 eV on average, or as much as their size. Of the 16 classical barriers on the curves, 8 were under 0.1 eV, and the rest were 0.12 to 2.3 eV. So a high barrier or a small cross-section here doesn't show that the real capture is slow."}, "known_error": "A random sample, of 69 levels of 25 defects, was repeated in HSE06 in a cell about twice as large, at one k-point. In gaps over 2 eV the levels moved by 0.3% of the gap on average, the relaxation energies by 1.5% of their mean and the barriers by 5% of theirs. In narrower gaps those were 1.3%, 7% and 27%, the last mostly in a few cases. Cross-sections typically moved under twofold, but at worst by over 10⁵ (in Ge). By the later, fuller set of those repeats, about one in nine distances between the minima, and one in seven Huang–Rhys factors, moved by 10% or more. Searching 26 crossings in all coordinates changed their barriers by about 20% of their mean, and lowered 5 by over 0.1 eV. In a small cell, VASP's HSE06 repeated 172 sums of the two relaxation energies to 0.3% of their mean in the wider gaps, and to 0.5% in the narrower. In one more it ended in another electronic state, and was 55% higher. A barrier that rests on an extended curve is rough. Searching 61 defects again, with three times the random moves, found a lower state at 7 of their 183 stable charges (4%).", "definitions": "Q is the mass-weighted distance along the straight line from the higher charge's minimum (x = 0) to the lower's (x = 1). A charge's relaxation energy is its energy at the other's structure above its own minimum. Its phonon energy is from the cell's curvature along Q about that minimum, and its Huang–Rhys factor counts the phonons in its relaxation. A barrier on the curves is the least classical energy at which the two states meet, with the carrier at its band's edge. Tunnelling or a crossing off the line can make a real activation energy far lower, and a repulsive centre's field adds to it. Marcus's is (released − λ)²/4λ, for the mean relaxation energy λ, where the two are within twofold. A capture is inverted if it releases more than the final charge's relaxation energy. Light's energies are vertical ones, between the level and that band's edge. They're given where they lie in the gap and both charges keep the carrier on the defect, and don't show that it glows. A width is at half height, for a Gaussian. It takes one vibration along the line for all those in the cell, and so is narrower than they would give wherever soft and stiff ones both take part. A cross-section is for direct capture by many phonons alone, into one final structure, and is the coefficient over √(3kT/m), with the density-of-states mass. It leaves out capture through excited or hydrogen-like states, other vibrations, Auger capture and light, so a real one can be far larger. The carrier is taken to be in its band, though many oxides trap holes by themselves. A host's atom between the sites, with an empty site beside it, has sometimes just swung aside by about 1 Å, with its bonds whole. A small v is a vacancy.", "band_gap_eV": {"HSE06": 3.21, "DD-r²SCAN": 3.69, "HISS": 4.06, "r²SCAN": 2.36}, "level_above_valence_band_eV": {"HSE06": 0.74, "DD-r²SCAN": 0.97, "HISS": 1.45, "r²SCAN": 0.15}, "distance_between_the_minima_u½Å": {"HSE06": 5.3, "DD-r²SCAN": 4.97, "HISS": 6.02, "r²SCAN": 4.19}, "longest_move_of_an_atom_Å": {"HSE06": 0.35, "DD-r²SCAN": 0.33, "HISS": 0.39, "r²SCAN": 0.29}, "part_of_each_relaxation_energy_from_ions_beyond_the_cell_eV": 0.14, "states": [{"charge": 2, "net_spin_μB": 4, "structure_in_HSE06": "One Fe lies on a 4-fold site of Ga, with 3 N at 1.93 Å. A 4-fold site of N is empty, 2.16 Å from the Fe.", "relaxation_is_a_rough_one_from_an_extended_curve_in": "r²SCAN", "relaxation_energy_eV": {"HSE06": 0.92, "DD-r²SCAN": 0.92, "HISS": 1.24, "r²SCAN": 0.74}, "phonon_energy_meV": {"HSE06": 14, "DD-r²SCAN": 14, "HISS": 19, "r²SCAN": 16}, "Huang_Rhys_factor": {"HSE06": 57.0, "DD-r²SCAN": 55.0, "HISS": 59.0, "r²SCAN": 39.0}}, {"charge": 1, "net_spin_μB": 5, "structure_in_HSE06": "One Fe lies on a 4-fold site of Ga, with 3 N at 1.93 to 1.94 Å. A 4-fold site of N is empty, 1.96 Å from the Fe.", "relaxation_energy_eV": {"HSE06": 1.05, "DD-r²SCAN": 0.99, "HISS": 1.02, "r²SCAN": 0.86}, "phonon_energy_meV": {"HSE06": 21, "DD-r²SCAN": 21, "HISS": 18, "r²SCAN": 21}, "Huang_Rhys_factor": {"HSE06": 45.0, "DD-r²SCAN": 42.0, "HISS": 50.0, "r²SCAN": 36.0}}], "electron_capture": {"reaction": "Fe_Ga–v_N(+2) + e⁻ → Fe_Ga–v_N(+1)", "centre": "attractive", "energy_released_eV": {"HSE06": 2.48, "DD-r²SCAN": 2.72, "HISS": 2.61, "r²SCAN": 2.22}, "barrier_rests_on_an_extended_curve_in": "HSE06", "Marcus's_barrier_eV": {"HSE06": 0.56, "DD-r²SCAN": 0.82, "HISS": 0.48, "r²SCAN": 0.63}, "emitted_light_eV": {"HSE06": 1.42, "DD-r²SCAN": 1.73, "HISS": 1.58, "r²SCAN": 1.36}, "its_width_at_0_K_eV": {"HSE06": 0.39, "DD-r²SCAN": 0.38, "HISS": 0.4, "r²SCAN": 0.38}, "absorbed_light_that_frees_the_carrier_eV": {"DD-r²SCAN": 3.63, "HISS": 3.85}, "doubts_on_the_cross_section": "An attractive centre often captures much faster through its hydrogen-like states.", "direct_multiphonon_cross_section_at_300_K_cm²": {"HSE06": 2.7e-18, "DD-r²SCAN": 1.1e-20, "HISS": 5e-20, "r²SCAN": 2.7e-18}, "its_range_among_the_hybrids_in_decades": 2.4, "in_HSE06": {"coupling_eV_per_u½Å": 0.059, "coupling_taken_at": "Fe_Ga–v_N(+1)", "Sommerfeld_factor_at_300_K": 15.0, "coefficient_at_300_K_cm³_per_s": 7.1e-11, "cross_section_cm²": {"150 K": 9.2e-20, "450 K": 3.3e-17}, "its_activation_energy_near_300_K_eV": 0.15}}, "hole_capture": {"reaction": "Fe_Ga–v_N(+1) + h⁺ → Fe_Ga–v_N(+2)", "centre": "repulsive", "energy_released_eV": {"HSE06": 0.74, "DD-r²SCAN": 0.97, "HISS": 1.45, "r²SCAN": 0.15}, "barrier_rests_on_an_extended_curve_in": "DD-r²SCAN and HISS", "barrier_on_the_curves_eV": {"HSE06": 0.01, "DD-r²SCAN": 0.0, "HISS": 0.01}, "Marcus's_barrier_eV": {"HSE06": 0.02, "DD-r²SCAN": 0.0, "HISS": 0.02, "r²SCAN": 0.13}, "emitted_light_eV": {"DD-r²SCAN": 0.06, "HISS": 0.21}, "absorbed_light_that_frees_the_carrier_eV": {"HSE06": 1.79, "DD-r²SCAN": 1.96, "HISS": 2.48, "r²SCAN": 1.01}, "direct_multiphonon_cross_section_at_300_K_cm²": {"HSE06": 4.4e-18, "DD-r²SCAN": 6e-18, "HISS": 4.8e-18, "r²SCAN": 1.9e-20}, "its_range_among_the_hybrids_in_decades": 0.1, "in_HSE06": {"coupling_eV_per_u½Å": 0.0038, "coupling_taken_at": "Fe_Ga–v_N(+2)", "Sommerfeld_factor_at_300_K": 0.0056, "coefficient_at_300_K_cm³_per_s": 4.4e-11, "cross_section_cm²": {"150 K": 1e-18, "450 K": 7.9e-18}, "its_activation_energy_near_300_K_eV": 0.04}}, "agreement_between_methods": {"the_level_lies": {"in the gap's lower half": "HSE06, DD-r²SCAN, HISS and r²SCAN"}, "the_lower_barrier_on_the_curves_is": {"the hole's": "HSE06, DD-r²SCAN, HISS and r²SCAN"}, "the_electron's_capture_is": {"inverted": "HSE06, DD-r²SCAN, HISS and r²SCAN"}, "the_hole's_capture_is": {"not inverted": "HSE06 and r²SCAN", "inverted": "DD-r²SCAN and HISS"}, "range_of_λ_among_the_hybrids_as_percent_of_its_mean": 18}, "atoms_in_HSE06": {"orbital_that_takes_the_carrier": "By Löwdin's projections at x = 0.5 and one k-point, which can make like atoms differ, it has 19% on Ga2 (mostly p), 19% on Ga1 (mostly p) and 15% on Ga3 (mostly p), and 6% on the half of the atoms that is furthest from the defect.", "bonds_and_near_distances_that_change_most_Å_from_+2_to_+1": ["Ga3–Ga2 3.793 → 3.230", "Ga3–Ga1 3.792 → 3.230", "Ga1–Ga2 3.745 → 3.198", "N7–Ga2 1.869 → 1.930", "Ga2–N5 1.877 → 1.938", "N8–Ga1 1.870 → 1.931", "Ga1–N6 1.878 → 1.938", "N9–Ga3 1.869 → 1.922", "Ga1–N4 1.877 → 1.928"], "shortest_distances_between_a_vacancy's_neighbours_Å": ["Ga–Fe 3.62 → 3.21 (3.18 in the perfect crystal)", "Ga–Fe 3.62 → 3.21 (3.18 in the perfect crystal)", "Ga–Fe 3.67 → 3.23 (3.18 in the perfect crystal)", "Ga–Ga 3.75 → 3.20 (3.18 in the perfect crystal)", "Ga–Ga 3.79 → 3.23 (3.18 in the perfect crystal)", "Ga–Ga 3.79 → 3.23 (3.18 in the perfect crystal)"], "columns": "atom | place at x = 0, in Å from the defect's middle | move to x = 1, in Å | moments at x = 0 and 1, in μB | Bader charges likewise", "nearest_atoms": ["Fe1 | 0.00 -1.02 0.35 | 0.00 0.19 -0.07 | 3.67 4.00 | 1.18 1.34", "N1 | 1.63 -1.74 -0.38 | -0.04 0.01 0.02 | 0.12 0.17 | -1.68 -1.66", "N2 | -1.63 -1.73 -0.38 | 0.04 0.01 0.03 | 0.12 0.17 | -1.68 -1.66", "N3 | 0.00 -0.81 2.27 | 0.00 0.00 -0.05 | 0.12 0.16 | -1.67 -1.66", "Ga1 | 1.87 2.08 0.40 | -0.27 -0.12 -0.12 | -0.04 0.04 | 1.55 1.30", "Ga2 | -1.87 2.08 0.40 | 0.27 -0.13 -0.11 | -0.04 0.04 | 1.55 1.30", "Ga3 | 0.00 1.00 -2.71 | 0.00 0.03 0.35 | -0.03 0.04 | 1.58 1.37", "N4 | 1.58 3.77 -0.35 | 0.00 0.00 0.00 | -0.01 0.01 | -1.66 -1.67", "N5 | -1.60 1.94 2.25 | 0.02 -0.01 -0.03 | -0.01 0.01 | -1.67 -1.67", "N6 | 1.60 1.95 2.26 | -0.02 -0.01 -0.03 | -0.01 0.01 | -1.67 -1.67", "N7 | -3.21 1.01 -0.36 | 0.04 0.01 0.01 | -0.01 0.01 | -1.66 -1.67", "N8 | 3.21 1.01 -0.36 | -0.04 0.01 0.00 | -0.01 0.01 | -1.66 -1.67", "N9 | 0.00 -0.86 -2.96 | 0.00 0.04 0.04 | -0.01 0.01 | -1.67 -1.67"]}, "curves_in_HSE06": {"columns": "x | Q in u½Å | the cell's energy in eV above its own minimum, of Fe_Ga–v_N(+2) | of Fe_Ga–v_N(+1). Brackets mark a point that the curve leaves out, as one charge's electrons are changing their state there or before it, and a dash one that wasn't obtained.", "points": ["-1.63 | -8.62 | 2.620 | –", "-1.23 | -6.54 | 1.416 | (3.957)", "-0.86 | -4.54 | 0.632 | (2.925)", "-0.48 | -2.52 | 0.176 | 1.883", "0.00 | 0.00 | 0.000 | 0.911", "0.25 | 1.33 | 0.039 | 0.555", "0.50 | 2.65 | 0.162 | 0.282", "0.75 | 3.98 | 0.397 | 0.082", "1.00 | 5.30 | 0.779 | 0.000", "1.34 | 7.09 | (1.400) | 0.196", "1.58 | 8.38 | – | 0.622", "1.85 | 9.79 | – | 1.422", "2.11 | 11.19 | – | 2.630"]}, "host_crystal": {"primitive_cell_Å": ["3.1839 0.0000 0.0000", "-1.5920 2.7574 0.0000", "0.0000 0.0000 5.1846"], "supercell_matrix": [[3, -1, 1], [-2, -3, 2], [1, -2, -2]], "nearest_image_Å": 12.6, "means_over_directions_in_r²SCAN": {"optical_permittivity": 5.43, "static_permittivity": 9.95, "mean_longitudinal_optical_phonon_meV": 91}, "masses_of_one_band_and_valley_in_HSE06": {"electron": {"density_of_states": 0.2, "harmonic_mean": 0.2}, "hole": {"density_of_states": 1.4, "harmonic_mean": 0.51}}}, "run_times": ["HSE06 relaxation and search for lower electronic states in our DFT code, 3 runs (155 atoms): 27 to 40 s each on one H100.", "HSE06 in our DFT code: both charges' relaxations, the points of both curves, and the searches for lower electronic states (155 atoms): 219 s on one H100.", "HSE06 relaxation of the perfect supercell, and band edges in the primitive cell, in our DFT code (156 atoms): 19 s on one H200.", "HSE06 electron–phonon couplings with the band edges in our DFT code (155 atoms): 167 s on one H100.", "DD-r²SCAN in our DFT code: both charges' relaxations, the points of both curves, and the searches for lower electronic states (155 atoms): 267 s on one H100.", "DD-r²SCAN relaxation of the perfect supercell, and band edges in the primitive cell, in our DFT code (156 atoms): 17 s on one H200.", "HISS in our DFT code: both charges' relaxations, the points of both curves, and the searches for lower electronic states (155 atoms): 287 s on one H100.", "HISS relaxation of the perfect supercell, and band edges in the primitive cell, in our DFT code (156 atoms): 28 s on one H200.", "r²SCAN in our DFT code: both charges' relaxations, the points of both curves, and the searches for lower electronic states (155 atoms): 1,119 s on 32 vCPUs (AMD EPYC 9755).", "r²SCAN relaxation of the perfect supercell, and band edges in the primitive cell, in our DFT code (156 atoms): 12 s on one H200."]}